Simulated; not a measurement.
{"material": "GaN with La on 8.33% of the cation sites, as a (0001) film at -3% biaxial strain", "series": ["GaN with 4 X on cation sites, in a cell of 48 formula units, as a film at -3% strain: the element X changes", "Wurtzites with 4 La on cation sites, in a cell of 48 formula units, as a film at -3% strain: the host changes", "GaN with 4 La on cation sites, in a cell of 48 formula units, as a film: the strain changes", "GaN with n La on cation sites, in a cell of 48 formula units, as a film at -3% strain: the number n changes"], "method": "Plane-wave PAW DFT in our DFT code, with static nuclei, in a neutral periodic cell of 48 formula units, Ga44La4N48. Structures were searched with the learned potential PET-MAD, which also proposed the steps, and relaxed on r²SCAN+rVV10's forces at the k-point (¼, ¼, ¼). Values in r²SCAN, PBEsol and LDA are each relaxed again in that functional, on its own lattice, and HSE06's are single points on the r²SCAN+rVV10 structures. Energies, gaps and charges are taken on four k-points that include Γ, after a search for lower electronic states, which also tries spin in the main method, and in the others if the gap is narrow. A gap is between the last filled and the first empty level there, a defect's included. The smooth cutoff is centred at 570 eV, or 510 eV in HSE06. The film is a bulk cell with no surfaces, whose plane is held at this strain from the same composition's stress-free wurtzite phase (positive is tensile). Its height is free. The cations are in one fixed quasi-random arrangement. Coordinations are Hoppe's effective ones, with their weighted bond lengths. The dopants' and vacancies' sites aren't searched again in the reversed state, so it can differ in energy. Uniform reversal is a climbing elastic band on which the columns of atoms along c are held in step. The atoms are otherwise free. A barrier is its top over the starting state. That top wasn't tested for a second unstable direction, so a lower way may lie beside it. The polarisation is half the charge that a reversal moves along c, by Berry phases. Those phases, and the images' and the reversed state's energies, are at (¼, ¼, ¼). The steepest slope is the field along c at which the band's own path would run downhill throughout. Nothing is relaxed in a field, so it only estimates the intrinsic coercive field. Real films switch by nuclei and moving walls, at lower fields. The free path holds no atoms, and its barrier depends on the cell's size. It was searched with PET-MAD, on which its way between the saddles rests. The other methods have only the saddle that is highest in the main one.", "known_errors": ["The checks against measurements give mean differences, for r²SCAN+rVV10 unless another method is named. Our marks were set beforehand. A value's is in brackets, and changes between compositions or stresses have to be within 50% of their size, with 80% going the right way.", "The polarisation, against the remanent one of AlScN, AlBN, AlYN, AlGdN, GaScN and ZnMgO films: 7% off on 15 values (mark 10%); the changes are 37% off; 6 of 6 go the right way. This met our marks.", "The steepest slope of a uniform reversal's energy against its polarisation, in stress-free cells, against alloy films' coercive fields: 4.0 times as large on 9 values (mark 50%). This missed our marks. In clamped AlScN it's 6 times. Films switch by nuclei and moving walls.", "That slope's relative changes, against those of coercive fields: the changes are 39% off; 12 of 14 go the right way. This met our marks.", "Barriers have no measured values. Other dopants weren't checked, nor the effects of vacancies.", "VASP's r²SCAN+rVV10 differs by 1% on 6 barriers (of 228 meV per formula unit on average).", "In undoped crystals, on 24 barriers (of 409 meV per formula unit on average), the differences from the RPA are 3% for r²SCAN+rVV10, 4% for r²SCAN, 8% for PBEsol, 4% for LDA and 2% for HSE06.", "The free path is searched twice, the second time harder, and the lower sound one is kept. ", "Our DFT code warns that the Berry phases' mesh is coarse, but 2×2×4 k-points changed 7 polarisations by 0.2% at most.", "Another quasi-random arrangement of the dopants changed 12 uniform barriers by 4% on average, and 19 meV per formula unit at most."], "starting_state": {"r²SCAN+rVV10": {"a_A": 3.151, "c_A": 5.351, "c_over_a": 1.698, "mean_u": 0.3698, "least_and_most_buckling_of_a_column_A": [0.51, 0.79], "volume_per_cation_site_A3": 23.0, "by_element": {"Ga": {"coordination": 4.0, "bond_A": 1.93, "bader_charge_e": 1.66}, "La": {"coordination": 4.0, "bond_A": 2.294, "bader_charge_e": 1.83}, "N": {"coordination": 3.8, "bond_A": 1.935, "bader_charge_e": -1.67}}, "mean_stress_in_the_plane_GPa": -12.1}, "gap_eV": {"r²SCAN+rVV10": 1.97, "HSE06": 2.9}}, "uniform_reversal": {"by the layered hexagonal structure": {"motion": "Each buckled layer flattens, and buckles the other way.", "barrier_meV_per_formula_unit": {"r²SCAN+rVV10": 560.3, "r²SCAN": 531.0, "PBEsol": 528.9, "LDA": 561.6, "HSE06": 536.6}, "polarisation_uC_per_cm2": {"r²SCAN+rVV10": 139.8, "r²SCAN": 138.7, "PBEsol": 139.3, "LDA": 142.5}, "reversed_state's_energy_meV_per_formula_unit": {"r²SCAN+rVV10": 0.5, "r²SCAN": 0.5, "PBEsol": 0.5, "LDA": 0.6}, "no_field": "In r²SCAN+rVV10, r²SCAN, PBEsol and LDA the band takes another way, or is too irregular for one.", "r²SCAN+rVV10": {"anions'_mean_travel_against_the_cations_A": 1.394, "effective_charge_of_an_anion_over_that_travel_e": -2.88, "images": {"charge_switched_uC_per_cm2": [0.0, 1.1, 11.0, 30.8, 52.4, 72.0, 89.6, 107.6, 126.3, 146.0, 164.4, 185.1, 206.8, 229.8, 252.9, 271.4, 279.2, 279.6], "energy_meV_per_formula_unit": [0.0, 17.1, 102.2, 251.9, 387.3, 471.2, 515.7, 542.6, 556.7, 561.2, 554.3, 525.8, 463.6, 359.0, 217.8, 84.7, 15.6, 0.5], "largest_force_left_eV_per_A": 0.06}}, "top": {"r²SCAN+rVV10": {"a_A": 3.151, "c_A": 6.002, "c_over_a": 1.905, "mean_u": 0.5081, "least_and_most_buckling_of_a_column_A": [-0.07, -0.02], "volume_per_cation_site_A3": 25.8, "by_element": {"Ga": {"coordination": 3.2, "bond_A": 1.859, "bader_charge_e": 1.63}, "La": {"coordination": 3.5, "bond_A": 2.317, "bader_charge_e": 1.88}, "N": {"coordination": 3.0, "bond_A": 1.859, "bader_charge_e": -1.65}}, "mean_stress_in_the_plane_GPa": -12.1}, "gap_eV": {"r²SCAN+rVV10": 1.41, "HSE06": 2.18}}}}, "lowest_free_path_found": {"search": "PET-MAD relaxed 10 paths, towards 1 reversed state. The one that was kept, by its r²SCAN+rVV10 top, began as the route by the layered hexagonal structure, taken by single columns. It has 21 high summits in PET-MAD, of which r²SCAN+rVV10 refined 1.", "barrier_meV_per_formula_unit": {"r²SCAN+rVV10": 94.4, "r²SCAN": 86.8, "PBEsol": 88.3, "LDA": 95.8, "HSE06": 83.2}, "r²SCAN+rVV10": {"barrier_eV_per_cell": 4.53, "barrier_over_the_lowest_uniform_one": 0.17, "columns_at_the_top": {"under a fifth of the way": 13, "on their way": 1, "over four fifths of the way": 10}}, "top": {"r²SCAN+rVV10": {"a_A": 3.151, "c_A": 5.515, "c_over_a": 1.75, "mean_u": 0.4797, "least_and_most_buckling_of_a_column_A": [-0.83, 0.84], "volume_per_cation_site_A3": 23.71, "by_element": {"Ga": {"coordination": 3.9, "bond_A": 1.924, "bader_charge_e": 1.66}, "La": {"coordination": 4.0, "bond_A": 2.317, "bader_charge_e": 1.86}, "N": {"coordination": 3.7, "bond_A": 1.93, "bader_charge_e": -1.67}}, "mean_stress_in_the_plane_GPa": -11.4}, "gap_eV": {"r²SCAN+rVV10": 1.82, "HSE06": 2.74}}}, "changes": {"from": "GaN with La on 8.33% of the cation sites, as a (0001) film at 0% biaxial strain", "the barrier to uniform reversal by the layered hexagonal structure, in meV per formula unit": {"r²SCAN+rVV10": 52.5, "r²SCAN": 38.3, "PBEsol": 48.7, "LDA": 54.7, "HSE06": 35.6, "methods_agree_on_the_sign": "yes"}, "the barrier on the lowest free path found, in meV per formula unit": {"r²SCAN+rVV10": 6.1, "r²SCAN": 4.8, "PBEsol": 5.5, "LDA": 6.8, "HSE06": 3.6, "methods_agree_on_the_sign": "yes"}, "the polarisation that reverses by the layered hexagonal structure, in μC/cm²": {"r²SCAN+rVV10": 13.3, "r²SCAN": 12.9, "PBEsol": 13.3, "LDA": 13.9, "methods_agree_on_the_sign": "yes"}}, "r²SCAN+rVV10_structure_at_the_top_by_the_layered_hexagonal_structure": {"cell_A": [[9.453, 0.0, 0.0], [0.0, 10.915, 0.0], [0.0, 0.0, 12.003]], "fractional_positions": {"Ga": "0.9983 0.9933 0.9461; 0.1646 0.2486 0.9790; 0.9995 0.1680 0.2022; 0.1662 0.4290 0.1630; 0.9853 0.0079 0.4915; 0.1435 0.2632 0.4463; 0.0037 0.1677 0.7547; 0.1754 0.4132 0.7197; 0.0085 0.4994 0.9354; 0.1629 0.7470 0.9614; 0.0061 0.6705 0.2221; 0.1626 0.9172 0.1761; 0.9841 0.5014 0.4961; 0.1483 0.7579 0.4541; 0.0052 0.6642 0.7278; 0.1692 0.9145 0.7332; 0.3352 0.9936 0.9652; 0.5048 0.2453 0.9962; 0.3267 0.1639 0.1760; 0.5065 0.4085 0.2019; 0.5222 0.2488 0.4230; 0.3324 0.1617 0.7535; 0.3409 0.4922 0.9487; 0.4995 0.7458 0.9356; 0.3319 0.6686 0.1547; 0.4921 0.9265 0.2225; 0.5047 0.7547 0.4737; 0.3312 0.6581 0.7256; 0.4932 0.9095 0.7274; 0.6652 0.9905 0.9317; 0.8339 0.2447 0.9483; 0.6755 0.1586 0.2072; 0.8427 0.4050 0.1978; 0.6629 0.0093 0.5488; 0.8314 0.2526 0.5256; 0.6629 0.1641 0.7644; 0.8344 0.4172 0.7683; 0.6693 0.4938 0.9820; 0.8318 0.7450 0.9573; 0.8474 0.9238 0.2575; 0.6935 0.4988 0.4316; 0.8306 0.7481 0.5230; 0.6689 0.6593 0.7384; 0.8399 0.9137 0.7159", "La": "0.3306 0.0107 0.4637; 0.5390 0.3940 0.6423; 0.3255 0.5011 0.4177; 0.6720 0.6751 0.2050", "N": "0.9924 0.0034 0.1866; 0.1609 0.2557 0.1717; 0.0052 0.1721 0.5184; 0.1040 0.4193 0.4061; 0.0035 0.9957 0.7597; 0.1714 0.2534 0.7609; 0.0011 0.1631 0.9466; 0.1705 0.4201 0.9871; 0.9926 0.5087 0.1835; 0.1600 0.7476 0.1676; 0.0099 0.6655 0.5267; 0.1235 0.9196 0.4298; 0.0114 0.4951 0.7558; 0.1730 0.7500 0.7562; 0.9961 0.6674 0.9314; 0.1669 0.9162 0.9894; 0.3206 0.0069 0.2335; 0.5060 0.2375 0.1692; 0.3340 0.2291 0.4536; 0.5527 0.4064 0.3707; 0.3270 0.0025 0.7017; 0.4960 0.2436 0.7568; 0.3328 0.1590 0.9847; 0.4990 0.4109 0.9761; 0.3375 0.5051 0.2109; 0.4795 0.7784 0.1596; 0.3314 0.7125 0.4196; 0.5147 0.9014 0.5432; 0.3237 0.5037 0.6668; 0.4982 0.7385 0.7583; 0.3331 0.6594 0.9718; 0.4921 0.9163 0.9150; 0.6662 0.9971 0.2561; 0.8363 0.2453 0.2493; 0.6523 0.1774 0.5182; 0.8145 0.4232 0.5306; 0.6683 0.9976 0.7332; 0.8307 0.2480 0.7331; 0.6695 0.1571 0.9620; 0.8392 0.4115 0.9439; 0.6769 0.4728 0.1524; 0.8676 0.7612 0.2893; 0.6680 0.6618 0.4663; 0.8310 0.9221 0.5352; 0.6649 0.4990 0.7682; 0.8306 0.7426 0.6992; 0.6654 0.6672 0.9821; 0.8305 0.9091 0.9467"}}, "run_times": ["one route's r²SCAN+rVV10 relaxations and elastic bands in our DFT code, with starts and steps from PET-MAD (96 atoms): 1,150 s on 8 vCPUs (AMD EPYC).", "a search for paths with PET-MAD, and its r²SCAN+rVV10 saddles in our DFT code, 2 runs (96 atoms): 2,491 to 5,910 s each on 16 vCPUs (AMD EPYC).", "r²SCAN+rVV10 single points in our DFT code, with a search for lower electronic states and Bader charges (96 atoms): 749 s on 8 vCPUs (Intel Xeon).", "the phases, bands and saddle relaxed again in r²SCAN, in our DFT code, with steps from PET-MAD (96 atoms): 1,902 s on 8 vCPUs (Intel Xeon).", "r²SCAN single points in our DFT code, with a search for lower electronic states (96 atoms): 121 s on 8 vCPUs (Intel Xeon).", "the phases, bands and saddle relaxed again in PBEsol, in our DFT code, with steps from PET-MAD (96 atoms): 1,953 s on 8 vCPUs (Intel Xeon).", "PBEsol single points in our DFT code, with a search for lower electronic states (96 atoms): 89 s on 8 vCPUs (Intel Xeon).", "the phases, bands and saddle relaxed again in LDA, in our DFT code, with steps from PET-MAD (96 atoms): 959 s on 8 vCPUs (AMD EPYC).", "LDA single points in our DFT code, with a search for lower electronic states (96 atoms): 127 s on 8 vCPUs (Intel Xeon).", "HSE06 single points in our DFT code, with a search for lower electronic states (96 atoms): 2,447 s on 16 vCPUs (AMD EPYC).", "r²SCAN+rVV10 single points in our DFT code, with a search for lower electronic states and Berry phases (96 atoms): 977 s on 8 vCPUs (Intel Xeon).", "r²SCAN single points in our DFT code, with a search for lower electronic states and Berry phases (96 atoms): 344 s on 8 vCPUs (Intel Xeon).", "PBEsol single points in our DFT code, with a search for lower electronic states and Berry phases (96 atoms): 360 s on 8 vCPUs (Intel Xeon).", "LDA single points in our DFT code, with a search for lower electronic states and Berry phases (96 atoms): 736 s on 8 vCPUs (Intel Xeon)."]}